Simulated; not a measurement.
{"formula": "Ra4AcMn3O12", "space_group": "R-3m", "property": "Bader charges", "method": {"name": "r²SCAN+U (U = 1.7 eV on Mn), with Bader's analysis of the density", "program": "our DFT code", "known_error": "In our tests on over 100 crystals, our DFT code's and VASP's mean charges of an element differed by 0.01 e in the median, and by about 0.3 e at most, in perchlorates, where our DFT code's match a calculation with all the electrons."}, "notes": ["A Bader charge is not an oxidation state: in a salt it's usually smaller, and in an alloy it also counts how the atoms share the space.", "Our own script averages the atoms' charges, and gives any maximum of the density on a bond between two like atoms of a non-metal or metalloid to those atoms.", "Electrons between the atoms, as in an electride, count as an atom's unless the density has a maximum there.", "The values leave out spin–orbit coupling.", "The remaining notes are on the crystal's structure and ground state.", "Nearly all the compounds of Ra from which the hull is built are copies of like elements' compounds, so a missing competing phase is likelier than usual.", "r²SCAN+U can choose the wrong magnetic order, or give one to a crystal that really has none."], "caution": "The crystal's structure or ground state is in some doubt; see the notes after the results.", "structure": {"cell": {"a": 5.96, "c": 30.156}, "sites": [["Ra", "6c", 0, 0, 0.2255], ["Ra", "6c", 0, 0, 0.3683], ["Mn", "3a", 0, 0, 0], ["Mn", "6c", 0, 0, 0.0855], ["Ac", "3b", 0, 0, 0.5], ["O", "18h", 0.1426, 0.8574, 0.9601], ["O", "18h", 0.1523, 0.8477, 0.116]], "relaxed_in": "r²SCAN+U (U = 1.7 eV on Mn)", "starting_structure": "a guess, made by putting other elements into another crystal's structure, with its cell estimated from like compounds, by learned potentials and a fit to DFT's volumes"}, "values": {"mean_charges_e": {"Ra": 1.64, "Mn": 1.97, "Ac": 2.24, "O": -1.23}, "mean_basin_volumes_Å3": {"Ra": 26.4, "Mn": 6.6, "Ac": 20.4, "O": 13.6}}, "ground_state": {"method": "r²SCAN+U", "program": "our DFT code", "energy_above_hull_meV_per_atom": 39, "magnetic_order": "ferromagnetic"}, "notes_on_the_results": {"notes": ["The remaining notes are on the crystal's structure and ground state.", "The ground state's Fermi level lies about 0.2 eV below a gap of about 2.7 eV, with 1 hole between them for every 20 atoms. A functional without exact exchange, or a high symmetry, can spread out a carrier that the real crystal traps.", "The crystal comes out as a metal with its U, which suits insulators: a U favours moments, and an order of charges or orbitals that would open a gap can be missed."]}, "run_times": {"this_property": ["Our DFT code, r²SCAN+U single point with Bader charges (20 atoms, 400 k-points, spin-polarised): 76 s on 16 vCPUs (Intel Xeon)."]}}